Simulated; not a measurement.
{"film": "amorphous InGaZnO₄ (cooled at 270 K/ps)", "defect": "one added F", "method": "Plane-wave PAW DFT in our DFT code, at the one k-point (¼, ¼, ¼) and at the film's own fixed lattice. r²SCAN found the structures, with the middle of a smooth cutoff at 330 eV in the searches and then at 540 eV. HSE06, DD-PBE0 and HISS are single points at those structures, at 510 eV. DD-PBE0 has 1/ε∞ = 0.279 of exact exchange, by the film's calculated ε∞, and HISS is a double range-separated hybrid. An even number of electrons was relaxed without spin, and then tested for a lower magnetic state in r²SCAN, but not in the hybrids. \"HSE06, relaxed\" is no single point, but has each structure converged again in HSE06. At each charge DFT relaxed starting structures about the site. Where a first round of those gave a form of the wanted sort, with an even number of electrons, a learned potential proposed more. The lowest form of that sort was taken, which needn't be the lowest in the cell. Where hops were searched, it then settled, step by step, into any lower minimum that it reaches with its charge kept, either over less than 0.2 eV or, if that minimum is no hop away, by a way no higher than its lowest hop. The film wasn't annealed about it. Only the ion F⁻ was searched, between the film's atoms or in the place of an O that it pushes out. The first starts lay within about 3.5 Å of the chosen O, and were followed wherever they relaxed to. A formation energy has the Fermi level at the same method's conduction edge, counts F from ½F₂ at rest, and has Kumagai and Oba's correction for a charge's images. A site that has no such form, as one that traps nothing, has no value. Two sites that lead to one form count once. Each quantity is over the sites that have it in all the methods shown, if there are at least four, and a method that lacks over a fifth of its sites isn't shown. Any groups are by the metals about the defect's anion, or for a level or a filling about the O that was taken out.", "film's_making": "The film is modelled by 8 cubic, periodic and stoichiometric cells of 168 atoms, with no surface and no hydrogen of their own. A learned potential cooled each from a melt, at 270 K/ps from 1,900 to 700 K, at no pressure. r²SCAN relaxed the cells to zero pressure, though a cube keeps a shear stress of about 1 GPa, and aged them: it put a vacancy (neutral, and +2) or a proton at each O, or a hydride beside each metal atom, relaxed, undid that and relaxed again, and kept any form that was over 0.04 eV lower with no O–O or metal–metal bond. A wider search can still find lower ones. A sputtered or ALD film isn't made so, and its structure may differ.", "known_errors": {"levels": "At 30 sites of ten such defects in three compositions, r²SCAN's search was repeated with up to twice the starts and other random shakes. Of their 55 forms, 51 kept their energy within 0.05 eV. The other four differed by 0.3 to 0.5 eV (20 to 35% of r²SCAN's mean gap), two each way, so a search can miss a lower form. In cells four times as large, relaxed again in r²SCAN at the lower cutoff and with no new search, 55 formation energies moved by 0.13 eV, and 39 levels by 0.12 (root mean squares; both about 9% of that gap). Those of charged added O, of two holes and of two trapped electrons moved by up to 0.5. At the same structures, 16 r²SCAN levels differed in VASP by 0.04 eV, and 47 formation energies by 0.08 (root mean squares; 3 and 6% of that gap)."}, "lab_check": {"levels": "No energy or level of this defect in an amorphous film was compared with a measurement, so those and their trends with composition are unchecked. In crystals, the enthalpies of making ZnF₂ and GaF₃ from their metals' oxides and F₂, with O₂ given off, were compared with measured ones, at 298 K and with r²SCAN's harmonic modes. HSE06's were 2.5% off (0.05 eV for each F; a root mean square), within our bar of 0.2 eV, r²SCAN's and DD-PBE0's 3%, and HISS's 6%. HSE06's gap of amorphous InGaZnO₄ is 21% under measured ones, and DD-PBE0's and HISS's are 8 to 9% over."}, "density_g/cm³": 5.75, "sites": "16 in 8 cells, each an O that was chosen at random, apart from its cell's others", "of_which_are_in_a_lower_form_of_their_cell,_to_which_the_defect_led,_and_needn't_be_typical": 2, "of_which_had_their_hops_searched,_and_so_could_settle_lower": 15, "mean_gap_eV": {"r²SCAN": 1.32, "HSE06": 2.44, "DD-PBE0": 3.42, "HISS": 3.33, "HSE06, relaxed": 2.5}, "the formation energy at charge −1, in eV": {"sites": 15, "mean": {"r²SCAN": -3.42, "HSE06": -3.35, "DD-PBE0": -3.81, "HISS": -3.97, "HSE06, relaxed": -3.38}, "standard_deviation": {"r²SCAN": 0.27, "HSE06": 0.27, "DD-PBE0": 0.28, "HISS": 0.34, "HSE06, relaxed": 0.27}, "least": {"HSE06": -3.81, "DD-PBE0": -4.28, "HISS": -4.53, "HSE06, relaxed": -3.84}, "most": {"r²SCAN": -2.97, "HSE06": -2.92, "DD-PBE0": -3.38, "HISS": -3.39, "HSE06, relaxed": -2.95}}}